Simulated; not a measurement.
{"subject": "A step of wet etching: the Si–O bond of Si(OH)₂F–OSiH₃, attacked in water by HF, with 4 further water molecules", "context": "The cluster is a free molecule that stands for one site of SiO₂, with no lattice to hold it. The etchant is met in dilute HF. Clusters and etchants are crossed systematically, so this needn't be a workable etch, and one step's rate isn't a film's etch rate.", "cluster_smiles": "O[Si:1](O)(F)[O:2][SiH3]", "etchant_smiles": "[FH:3]", "numbered_atoms": "1 is the centre, 2 leaves it, and 3 or an atom like it attacks. Protons on N, O, S and halogens are free to move, so the names are of the starting forms.", "total_charge": 0, "method": {"search": "A learned potential (OrbMol-v2), with a correction for the solvent that we fitted to DFT, searched at random for the complexes, intermediates and saddles, with protons passing directly or by way of the other molecules. It kept only paths on which the named etchant breaks the named bond, though a water may bind the centre too, and which leave the cluster's other bonds whole. So an attack by another of the molecules, on another bond or on a capping group may be faster. Most of that search ran on a quicker network that we taught to copy the potential, which then refined the lowest. All structures are closed shells, so no path by way of radicals, or of the solid's own electrons and holes, was searched.", "structures_and_vibrations": "B3LYP-D4 in PySCF, in a C-PCM continuum of water with SMD's radii (but at least 2 Å for metals), then converged the lowest candidates, followed each saddle downhill to both its ends by relaxations in short steps, and gave the vibrations, by differences of its forces. Its basis is def2-SVP on H to F, and def2-TZVP on heavier atoms without the main groups' f functions, with diffuse functions on N, chalcogens and halogens. Every structure, vibration and energy here is from DFT or beyond. ", "energies": "Final energies are single points by PySCF, in the def2-TZVPD basis with density fitting, in SMD's continuum of water at 25 °C, with SMD18's radii for Br and I and at least 2 Å for each metal. Elements past Kr have def2's scalar-relativistic core potentials, and there is no other relativity, no spin–orbit coupling and no counterpoise correction. The second continuum is C-PCM, with 1.2 times the van der Waals radii (1.32 Å for H, and at least 2.4 Å for metals) and no surface tensions. The values in a vacuum are on the same structures. There most ions with two or more negative charges don't bind their last electrons, which only the basis holds in. CCSD(T) is a composite estimate of its basis limit in a vacuum, with ωB97M-V's solvation energy added: Hartree–Fock in quadruple zeta, MP2's correlation extrapolated from triple and quadruple zeta (both by PySCF), and Psi4's DLPNO-CCSD(T) less its local MP2 in triple zeta, with its normal cut-offs, but for a tight one on pairs and looser ones on triples. The bases are jun-cc-pV(n+d)Z for H, B to F and Al to Cl, cc-pwCVnZ for the d block, and aug-cc-pwCVnZ less its highest diffuse shell for the heavier p block, with core potentials from Cu on. The d block's outer cores and the heavier p block's d shells are correlated, and other cores are frozen. On 14 small reactions of ours, the local approximation was 0.014 eV (0.6% of their mean size) from canonical CCSD(T) on average, and at most 0.04 eV (3%), and bound every complex a little too weakly.", "charges_and_bond_orders": "Charges, Wiberg's bond orders (both in intrinsic atomic orbitals) and frontier levels are ωB97M-V's in SMD. Atoms are numbered by their lines in that point's own structure, and angles are in degrees.", "free_energies": "A free energy adds to each method's energy the zero-point and thermal terms of a rigid rotor and harmonic oscillator, with Grimme's free-rotor entropy for soft modes, at 1 mol/L. Each state is the lowest arrangement that was found for it, with no symmetry number or entropy of conformers, so values are for one bond. Changes of conformer and of hydrogen bonds, the moves of protons away from an intermediate's centre or within the reactants' and products' complexes, and a metal's uptake of water are all taken to be fast.", "barriers_and_rates": "The barrier is the largest rise in free energy along the path, from the separate reactants, their complex, or any intermediate that is reached before that rise's top. B3LYP-D4, with estimated thermal terms, judges which minima off the path are so reached. But where such a minimum seemed deep enough to raise the barrier, and its way in lay within about 30 kJ/mol of that top, ωB97M-V at 25 °C settles it for all methods. Every method's barrier is along the path that is lowest by ωB97M-V, which needn't be its own lowest. Rates are Eyring's, with no tunnelling or recrossing. The continuum is that of pure water at 25 °C at every temperature, which is a rough stand-in for a hot or concentrated bath, and its own entropy is counted in the energy. Bringing molecules together costs a gas's entropy here, so a barrier from the separate reactants probably grows too fast with temperature, by roughly 15 kJ/mol in 100 K, and these rates give no reliable activation energy."}, "known_errors": "These calculations missed their check against measurements, in every method. On 31 measured rates of molecules in water, ωB97M-V's barriers are 13 kJ/mol (17%) off on average, which is over a hundredfold in rate. It orders 49 of 53 clearly different pairs of molecules' rates rightly, but its differences are about as far off as the measured ones are large. Against 19 etch rates of Si, Ge and their compounds, each taken as one site's barrier, it's 27 kJ/mol (30%) off, and orders only 16 of 21 clear pairs rightly, so it doesn't predict selectivities. Its 22 activation energies are 30 kJ/mol (51%) too low on average. No molecule tested an oxidation, fluoride's attack on Si, or any bond of Si or Ge but Si–O, and nothing tested HfO₂, ZrO₂, a low-k film or any III–V compound but AlN. For Si–O bonds, ωB97M-V's barriers are 13 kJ/mol (19%) too high on average for four methylsiloxanes with H₃O⁺ and OH⁻, but 30 (30%) too low against six etch rates of silica. In our own tests, three new searches in place of the one, with an earlier and less thorough way of following them up, moved 102 barriers by 4 kJ/mol (6%) on average, 13 of them by over 10, and by at most 26. Converging and vibrating the structures again in a triple-zeta basis on every atom moved 21 smaller cases' barriers by 1.2 kJ/mol (1.4%) on average, and by at most 4. The forces leave out the grid's response. Adding it, on a finer grid, moved 34 structures' free energies by 0.3 kJ/mol on average (0.4% of a typical barrier), and by at most 3.", "separate_reactants": {"about": "The zero of every level is the cluster alone at 1 mol/L, and the etchant together with its waters at 1 mol/L, each in the continuum.", "cluster": {"centre": "Si2", "centre's_charge": 2.03, "centre's_neighbours": [{"atoms": "Si2–O5", "group": "O(Si), which leaves", "length_ang": 1.601, "bond_order": 0.75, "charge": -1.02, "hydrogen_bonds_accepted": 0}, {"atoms": "Si2–O1", "group": "OH", "length_ang": 1.622, "bond_order": 0.77, "charge": -0.91, "hydrogen_bonds_accepted": 0, "angle_from_the_leaving_atom": 113}, {"atoms": "Si2–O3", "group": "OH", "length_ang": 1.62, "bond_order": 0.77, "charge": -0.91, "hydrogen_bonds_accepted": 0, "angle_from_the_leaving_atom": 109}, {"atoms": "Si2–F4", "group": "F", "length_ang": 1.611, "bond_order": 0.62, "charge": -0.59, "hydrogen_bonds_accepted": 0, "angle_from_the_leaving_atom": 107}], "highest_filled_eV": -11.373, "lowest_empty_eV": 0.613, "imaginary_modes_counted_as_real_per_cm": ["38i"]}, "etchant_with_its_waters": {"molecules": "HF + 4 H₂O", "highest_filled_eV": -11.544, "imaginary_modes_counted_as_real_per_cm": ["13i"]}}, "mechanism": "associative: the centre takes a new group, and the bond breaks afterwards", "lowest_path_found": [{"point": "the reactants' complex", "molecules": "Si₂H₅O₃F + F⁻ + H₃O⁺ + 3 H₂O", "free_energy_at_25_C_kJ_per_mol": {"PBE0-D3(BJ)": 18.9, "r²SCAN-D4": 13.3, "LC-ωPBE-D3(BJ)": 26.0, "CCSD(T)": 34.7}, "energy_without_thermal_terms_by_ωB97M-V_kJ_per_mol": -47.7, "centre": "Si2", "centre's_charge": 2.0, "centre's_neighbours": [{"atoms": "Si2–O5", "group": "O(Si), which leaves", "length_ang": 1.607, "bond_order": 0.75, "charge": -1.02, "hydrogen_bonds_accepted": 0}, {"atoms": "Si2–O1", "group": "OH", "length_ang": 1.622, "bond_order": 0.77, "charge": -0.92, "hydrogen_bonds_accepted": 1, "angle_from_the_leaving_atom": 110}, {"atoms": "Si2–O3", "group": "OH", "length_ang": 1.622, "bond_order": 0.78, "charge": -0.92, "hydrogen_bonds_accepted": 1, "angle_from_the_leaving_atom": 111}, {"atoms": "Si2–F4", "group": "F", "length_ang": 1.611, "bond_order": 0.62, "charge": -0.58, "hydrogen_bonds_accepted": 0, "angle_from_the_leaving_atom": 106}]}, {"point": "saddle 1", "what": "Between the two ends of its descents, Si2–F7 forms.", "unstable_mode_per_cm": "186i", "that_mode_mostly_changes": ["Si2–F7"], "free_energy_at_25_C_kJ_per_mol": {"PBE0-D3(BJ)": 41.3, "r²SCAN-D4": 31.8, "LC-ωPBE-D3(BJ)": 42.4, "CCSD(T)": 48.7}, "energy_without_thermal_terms_by_ωB97M-V_kJ_per_mol": -31.8, "centre": "Si2", "centre's_charge": 1.97, "centre's_neighbours": [{"atoms": "Si2–O5", "group": "O(Si), which leaves", "length_ang": 1.63, "bond_order": 0.72, "charge": -1.02, "hydrogen_bonds_accepted": 0}, {"atoms": "Si2–O1", "group": "OH", "length_ang": 1.64, "bond_order": 0.76, "charge": -0.91, "hydrogen_bonds_accepted": 0, "angle_from_the_leaving_atom": 119}, {"atoms": "Si2–O3", "group": "OH", "length_ang": 1.638, "bond_order": 0.74, "charge": -0.89, "hydrogen_bonds_accepted": 1, "angle_from_the_leaving_atom": 116}, {"atoms": "Si2–F4", "group": "F", "length_ang": 1.639, "bond_order": 0.56, "charge": -0.62, "hydrogen_bonds_accepted": 0, "angle_from_the_leaving_atom": 98}, {"atoms": "Si2–F7", "group": "F", "length_ang": 2.257, "bond_order": 0.18, "charge": -0.64, "hydrogen_bonds_accepted": 1, "angle_from_the_leaving_atom": 82}]}, {"point": "intermediate 1", "what": "an adduct", "molecules": "Si₂H₅O₃F₂⁻ + H₃O⁺ + 3 H₂O", "free_energy_at_25_C_kJ_per_mol": {"PBE0-D3(BJ)": 17.2, "r²SCAN-D4": 7.2, "LC-ωPBE-D3(BJ)": 19.5, "CCSD(T)": 23.0}, "energy_without_thermal_terms_by_ωB97M-V_kJ_per_mol": -60.6, "centre": "Si2", "centre's_charge": 1.95, "centre's_neighbours": [{"atoms": "Si2–O5", "group": "O(Si), which leaves", "length_ang": 1.662, "bond_order": 0.68, "charge": -1.03, "hydrogen_bonds_accepted": 0}, {"atoms": "Si2–O1", "group": "OH", "length_ang": 1.682, "bond_order": 0.68, "charge": -0.88, "hydrogen_bonds_accepted": 1, "angle_from_the_leaving_atom": 119}, {"atoms": "Si2–O3", "group": "OH", "length_ang": 1.683, "bond_order": 0.68, "charge": -0.88, "hydrogen_bonds_accepted": 1, "angle_from_the_leaving_atom": 119}, {"atoms": "Si2–F4", "group": "F", "length_ang": 1.714, "bond_order": 0.5, "charge": -0.66, "hydrogen_bonds_accepted": 0, "angle_from_the_leaving_atom": 91}, {"atoms": "Si2–F7", "group": "F", "length_ang": 1.732, "bond_order": 0.45, "charge": -0.62, "hydrogen_bonds_accepted": 1, "angle_from_the_leaving_atom": 91}]}, {"point": "saddle 2", "what": "Between the two ends of its descents, H25 moves from O11 to O5.", "unstable_mode_per_cm": "505i", "that_mode_mostly_changes": ["O5–H25", "O11–H25"], "free_energy_at_25_C_kJ_per_mol": {"PBE0-D3(BJ)": 40.9, "r²SCAN-D4": 29.9, "LC-ωPBE-D3(BJ)": 41.8, "CCSD(T)": 46.7}, "energy_without_thermal_terms_by_ωB97M-V_kJ_per_mol": -32.3, "centre": "Si2", "centre's_charge": 1.96, "centre's_neighbours": [{"atoms": "Si2–O5", "group": "O(Si), which leaves", "length_ang": 1.841, "bond_order": 0.44, "charge": -0.92, "hydrogen_bonds_accepted": 1}, {"atoms": "Si2–O1", "group": "OH", "length_ang": 1.657, "bond_order": 0.71, "charge": -0.9, "hydrogen_bonds_accepted": 1, "angle_from_the_leaving_atom": 92}, {"atoms": "Si2–O3", "group": "OH", "length_ang": 1.663, "bond_order": 0.72, "charge": -0.92, "hydrogen_bonds_accepted": 0, "angle_from_the_leaving_atom": 87}, {"atoms": "Si2–F4", "group": "F", "length_ang": 1.694, "bond_order": 0.52, "charge": -0.64, "hydrogen_bonds_accepted": 0, "angle_from_the_leaving_atom": 176}, {"atoms": "Si2–F7", "group": "F", "length_ang": 1.646, "bond_order": 0.57, "charge": -0.59, "hydrogen_bonds_accepted": 0, "angle_from_the_leaving_atom": 87}], "other_changing_bonds": [{"atoms": "O5–H25", "length_ang": 1.226, "bond_order": 0.39}, {"atoms": "O11–H25", "length_ang": 1.189, "bond_order": 0.43}]}, {"point": "intermediate 2", "what": "an adduct", "molecules": "Si₂H₆O₃F₂ + 4 H₂O", "free_energy_at_25_C_kJ_per_mol": {"PBE0-D3(BJ)": 40.6, "r²SCAN-D4": 32.4, "LC-ωPBE-D3(BJ)": 40.5, "CCSD(T)": 40.3}, "energy_without_thermal_terms_by_ωB97M-V_kJ_per_mol": -40.3, "centre": "Si2", "centre's_charge": 1.98, "centre's_neighbours": [{"atoms": "Si2–O5", "group": "OH(Si), which leaves", "length_ang": 1.921, "bond_order": 0.37, "charge": -0.85, "hydrogen_bonds_accepted": 0}, {"atoms": "Si2–O1", "group": "OH", "length_ang": 1.644, "bond_order": 0.74, "charge": -0.9, "hydrogen_bonds_accepted": 1, "angle_from_the_leaving_atom": 91}, {"atoms": "Si2–O3", "group": "OH", "length_ang": 1.654, "bond_order": 0.72, "charge": -0.9, "hydrogen_bonds_accepted": 0, "angle_from_the_leaving_atom": 84}, {"atoms": "Si2–F4", "group": "F", "length_ang": 1.675, "bond_order": 0.54, "charge": -0.63, "hydrogen_bonds_accepted": 0, "angle_from_the_leaving_atom": 176}, {"atoms": "Si2–F7", "group": "F", "length_ang": 1.632, "bond_order": 0.59, "charge": -0.6, "hydrogen_bonds_accepted": 0, "angle_from_the_leaving_atom": 86}]}, {"point": "saddle 3", "what": "Between the two ends of its descents, Si2–O5 breaks.", "unstable_mode_per_cm": "129i", "that_mode_mostly_changes": ["Si2–O5"], "free_energy_at_25_C_kJ_per_mol": {"PBE0-D3(BJ)": 40.8, "r²SCAN-D4": 32.3, "LC-ωPBE-D3(BJ)": 42.6, "CCSD(T)": 38.5}, "energy_without_thermal_terms_by_ωB97M-V_kJ_per_mol": -36.9, "note": "By ωB97M-V, with the thermal terms, it lies under a neighbouring minimum, and so is no barrier from that side.", "centre": "Si2", "centre's_charge": 2.0, "centre's_neighbours": [{"atoms": "Si2–O5", "group": "OH(Si), which leaves", "length_ang": 2.182, "bond_order": 0.24, "charge": -0.87, "hydrogen_bonds_accepted": 0}, {"atoms": "Si2–O1", "group": "OH", "length_ang": 1.626, "bond_order": 0.77, "charge": -0.9, "hydrogen_bonds_accepted": 1, "angle_from_the_leaving_atom": 86}, {"atoms": "Si2–O3", "group": "OH", "length_ang": 1.636, "bond_order": 0.76, "charge": -0.91, "hydrogen_bonds_accepted": 0, "angle_from_the_leaving_atom": 85}, {"atoms": "Si2–F4", "group": "F", "length_ang": 1.64, "bond_order": 0.57, "charge": -0.62, "hydrogen_bonds_accepted": 0, "angle_from_the_leaving_atom": 176}, {"atoms": "Si2–F7", "group": "F", "length_ang": 1.62, "bond_order": 0.6, "charge": -0.58, "hydrogen_bonds_accepted": 0, "angle_from_the_leaving_atom": 80}]}, {"point": "the products' complex", "molecules": "SiH₂O₂F₂ + SiH₄O + 4 H₂O", "free_energy_at_25_C_kJ_per_mol": {"PBE0-D3(BJ)": 12.6, "r²SCAN-D4": 7.9, "LC-ωPBE-D3(BJ)": 22.3, "CCSD(T)": 15.7}, "energy_without_thermal_terms_by_ωB97M-V_kJ_per_mol": -53.6, "centre": "Si2", "centre's_charge": 2.06, "centre's_neighbours": [{"atoms": "Si2–O5", "group": "OH(Si), which leaves", "length_ang": 4.558, "bond_order": 0, "charge": -0.9, "hydrogen_bonds_accepted": 1}, {"atoms": "Si2–O1", "group": "OH", "length_ang": 1.601, "bond_order": 0.83, "charge": -0.94, "hydrogen_bonds_accepted": 0}, {"atoms": "Si2–O3", "group": "OH", "length_ang": 1.606, "bond_order": 0.8, "charge": -0.92, "hydrogen_bonds_accepted": 1}, {"atoms": "Si2–F4", "group": "F", "length_ang": 1.602, "bond_order": 0.63, "charge": -0.58, "hydrogen_bonds_accepted": 0}, {"atoms": "Si2–F7", "group": "F", "length_ang": 1.605, "bond_order": 0.63, "charge": -0.58, "hydrogen_bonds_accepted": 0}]}], "barrier": {"at_25_C_kJ_per_mol": {"ωB97M-V": 38.6, "PBE0-D3(BJ)": 41.3, "r²SCAN-D4": 32.4, "LC-ωPBE-D3(BJ)": 42.6, "CCSD(T)": 48.7, "ωB97M-V in C-PCM": 49.6}, "range_over_the_methods_kJ_per_mol": 17.2, "that_range_as_percent_of_ωB97M-V's_barrier": 45, "by_ωB97M-V_it_runs": "from the separate reactants to saddle 2", "its_parts_by_ωB97M-V_kJ_per_mol": {"energy_in_a_vacuum": -4.3, "the_continuum": -28.1, "zero_point_energy": 10.1, "thermal_enthalpy": -4.6, "minus_T_times_entropy": 65.5}, "the_same_rise_by_the_structures'_B3LYP-D4_kJ_per_mol": 48.4}, "rates": [{"celsius": 25, "barrier_by_ωB97M-V_kJ_per_mol": 38.6, "log10_of_the_rate_per_second_with_1_mol_per_L_of_etchant": {"ωB97M-V": 6.0, "PBE0-D3(BJ)": 5.6, "r²SCAN-D4": 7.1, "LC-ωPBE-D3(BJ)": 5.3, "CCSD(T)": 4.3, "ωB97M-V in C-PCM": 4.1}, "log10_of_the_dilute_rate_constant_from_the_separate_reactants_by_ωB97M-V_L_per_mol_s": 6.0}, {"celsius": 80, "barrier_by_ωB97M-V_kJ_per_mol": 50.5, "log10_of_the_rate_per_second_with_1_mol_per_L_of_etchant": {"ωB97M-V": 5.4, "PBE0-D3(BJ)": 5.1, "r²SCAN-D4": 6.4, "LC-ωPBE-D3(BJ)": 4.9, "CCSD(T)": 4.0, "ωB97M-V in C-PCM": 3.9}}], "another_path": {"mechanism": "associative: the centre takes a new group, and the bond breaks afterwards", "points": ["the reactants' complex", "saddle 1", "intermediate 1", {"point": "saddle 4", "what": "Between the two ends of its descents, Si2–O5 breaks and H24 moves from O10 to O5.", "unstable_mode_per_cm": "31i", "that_mode_mostly_changes": ["Si2–O5"], "free_energy_at_25_C_kJ_per_mol": {"ωB97M-V": 41.8, "PBE0-D3(BJ)": 48.9, "r²SCAN-D4": 41.1, "LC-ωPBE-D3(BJ)": 51.9, "CCSD(T)": 44.9}, "energy_without_thermal_terms_by_ωB97M-V_kJ_per_mol": -25.4, "centre": "Si2", "centre's_charge": 2.02, "centre's_neighbours": [{"atoms": "Si2–O5", "group": "OH(Si), which leaves", "length_ang": 2.359, "bond_order": 0.18, "charge": -0.89, "hydrogen_bonds_accepted": 0}, {"atoms": "Si2–O1", "group": "OH", "length_ang": 1.608, "bond_order": 0.82, "charge": -0.92, "hydrogen_bonds_accepted": 0, "angle_from_the_leaving_atom": 84}, {"atoms": "Si2–O3", "group": "OH", "length_ang": 1.64, "bond_order": 0.73, "charge": -0.89, "hydrogen_bonds_accepted": 1, "angle_from_the_leaving_atom": 80}, {"atoms": "Si2–F4", "group": "F", "length_ang": 1.611, "bond_order": 0.61, "charge": -0.57, "hydrogen_bonds_accepted": 0, "angle_from_the_leaving_atom": 78}, {"atoms": "Si2–F7", "group": "F", "length_ang": 1.632, "bond_order": 0.59, "charge": -0.61, "hydrogen_bonds_accepted": 0, "angle_from_the_leaving_atom": 175}]}, "the products' complex"], "barrier_at_25_C_kJ_per_mol": {"ωB97M-V": 41.8, "PBE0-D3(BJ)": 48.9, "r²SCAN-D4": 41.1, "LC-ωPBE-D3(BJ)": 51.9, "CCSD(T)": 48.7, "ωB97M-V in C-PCM": 49.6}}, "net_reaction": {"about": "That bond's reaction with the neutral reagent, between separate molecules in the continuum with no explicit water, each at 1 mol/L but for water, which is pure. Against eight measured equilibria, ωB97M-V's net reactions are 28 kJ/mol (109%) too favourable for the four in which HF replaces a borate's OH, and 6 (47%) off on average for the rest. Against the NBS tables (Wagman et al., J. Phys. Chem. Ref. Data 11, Suppl. 2, 1982), ωB97M-V in SMD hydrates a lone HF 14 kJ/mol (43%) too weakly, and a water 4 kJ/mol (16%) too strongly, which by itself makes the side with HF too high.", "smiles": "F + O[Si](O)(F)O[SiH3] >> O[SiH3] + O[Si](O)(F)F", "free_energy_at_25_C_kJ_per_mol": {"ωB97M-V": -25.3, "PBE0-D3(BJ)": -23.9, "r²SCAN-D4": -28.9, "LC-ωPBE-D3(BJ)": -22.0, "CCSD(T)": -24.2}, "energy_without_thermal_terms_by_ωB97M-V_kJ_per_mol": -19.7}, "starts_in_the_search": 9729, "series": ["Si–OSiH₃, with OH or F on the centre, in which what changes is the number of F groups on the centre", "Si(OH)₂F–OSiH₃ with each etchant"], "structures_ang": {"the separate cluster": ["O -0.941 -0.602 2.108", "Si -0.196 0.343 1.020", "O 1.367 0.497 1.417", "F -0.907 1.789 1.046", "O -0.298 -0.211 -0.478", "Si 0.208 -0.415 -2.037", "H -1.900 -0.738 2.070", "H 1.624 0.772 2.311", "H -0.472 0.583 -2.893", "H -0.159 -1.785 -2.459", "H 1.676 -0.231 -2.105"], "the reactants' complex": ["O 1.651 -0.274 -0.791", "Si 1.045 -1.397 0.211", "O -0.506 -1.764 -0.091", "F 1.902 -2.753 0.064", "O 1.237 -0.927 1.735", "Si 1.271 0.211 2.928", "F -1.556 -0.687 -2.174", "O -1.929 1.264 -0.784", "O -2.423 -0.189 1.319", "O 0.452 2.245 -0.501", "O 0.804 -0.321 -3.271", "H 1.428 -0.321 -1.774", "H -0.932 -1.426 -0.937", "H -0.115 0.494 3.368", "H 1.895 1.452 2.410", "H 2.063 -0.332 4.054", "H -1.785 0.451 -1.449", "H -1.014 1.697 -0.650", "H -2.166 0.817 0.097", "H -2.105 0.150 2.171", "H -1.780 -0.881 1.056", "H 0.628 2.624 0.375", "H 1.009 1.436 -0.552", "H 1.065 -1.089 -3.801", "H -0.140 -0.482 -3.012"], "saddle 1": ["O -0.199 -3.009 1.291", "Si -0.264 -2.036 -0.027", "O -1.448 -0.910 -0.146", "F -0.907 -3.128 -1.065", "O 1.113 -1.717 -0.839", "Si 2.601 -1.049 -0.590", "F 0.678 -0.635 1.472", "O -2.343 1.098 1.576", "O 0.532 2.521 -1.053", "O -1.219 0.867 -2.280", "O 0.216 1.711 1.362", "H 0.177 -2.565 2.067", "H -1.645 -0.263 0.565", "H 2.533 0.423 -0.467", "H 3.268 -1.635 0.596", "H 3.399 -1.383 -1.796", "H 0.482 0.669 1.402", "H -3.049 1.607 1.145", "H -2.673 0.895 2.466", "H -0.063 1.921 -1.579", "H 1.432 2.318 -1.353", "H -0.881 0.389 -3.052", "H -1.342 0.179 -1.586", "H 0.375 2.045 0.402", "H -0.775 1.686 1.490"], "intermediate 1": ["O 1.679 -0.127 1.125", "Si 1.175 -1.199 -0.069", "O 1.000 -0.699 -1.666", "F 2.794 -1.680 -0.365", "O 0.756 -2.752 0.350", "Si -0.634 -3.477 0.853", "F -0.443 -0.652 0.215", "O -2.713 0.792 0.272", "O -1.066 2.691 -0.323", "O -0.091 1.652 -2.435", "O 0.687 2.357 1.497", "H 1.440 2.964 1.431", "H 1.787 -0.864 -2.206", "H -0.319 -4.910 1.073", "H -1.122 -2.895 2.127", "H -1.703 -3.375 -0.171", "H 1.067 1.446 1.370", "H -3.096 0.833 1.162", "H -1.992 0.129 0.326", "H -1.796 2.026 -0.063", "H -0.654 2.317 -1.195", "H 0.318 0.787 -2.162", "H 0.629 2.169 -2.827", "H -0.339 2.601 0.406", "H 2.637 -0.135 1.273"], "saddle 2": ["O -1.432 -0.709 -0.462", "Si -1.617 0.937 -0.454", "O -1.337 1.852 0.906", "F -3.269 0.784 -0.110", "O 0.152 1.202 -0.888", "Si 0.801 1.653 -2.360", "F -1.982 1.670 -1.882", "O 1.305 -1.575 1.731", "O 0.892 -2.046 -0.985", "O -1.359 -1.797 2.076", "O 1.699 0.864 0.936", "H -0.557 -1.080 -0.734", "H -2.116 1.954 1.471", "H 0.329 0.745 -3.429", "H 2.269 1.527 -2.205", "H 0.454 3.053 -2.688", "H 1.493 1.494 1.647", "H 1.854 -1.961 2.431", "H 0.354 -1.725 1.986", "H 1.584 -1.655 -1.538", "H 1.233 -1.986 -0.067", "H -1.533 -1.470 1.162", "H -1.712 -2.700 2.096", "H 1.564 -0.067 1.316", "H 0.931 1.035 0.044"], "intermediate 2": ["O -1.523 -0.524 0.038", "Si -1.544 1.102 -0.206", "O -1.957 1.804 -1.645", "F -3.062 1.280 0.480", "O 0.209 1.029 -0.988", "Si 0.627 1.241 -2.613", "F -0.847 2.006 0.961", "O 1.395 -1.712 1.861", "O 2.092 0.575 0.621", "O -1.187 -1.426 2.648", "O 0.425 -2.258 -0.668", "H -0.777 -1.070 -0.324", "H -2.893 2.029 -1.753", "H 0.464 2.651 -3.015", "H -0.185 0.337 -3.450", "H 2.055 0.858 -2.678", "H 2.182 1.297 1.262", "H 1.963 -2.205 2.472", "H 0.505 -1.635 2.294", "H 1.884 -0.237 1.154", "H 0.987 0.845 -0.312", "H -1.441 -1.075 1.763", "H -1.361 -0.699 3.266", "H 1.071 -2.020 -1.350", "H 0.915 -2.194 0.183"], "saddle 3": ["O -1.515 -0.650 -0.330", "Si -1.881 0.931 -0.429", "O -1.592 1.992 0.781", "F -3.486 0.780 -0.126", "O 0.220 1.240 -0.928", "Si 0.841 1.802 -2.377", "F -2.045 1.540 -1.921", "O 1.245 -1.842 1.767", "O 0.706 -1.995 -0.930", "O -1.434 -1.793 2.217", "O 1.855 0.687 0.985", "H -0.639 -1.020 -0.629", "H -0.700 2.362 0.845", "H 2.316 1.797 -2.250", "H 0.357 3.177 -2.630", "H 0.421 0.905 -3.476", "H 1.738 1.306 1.722", "H 1.769 -2.384 2.375", "H 0.300 -1.910 2.061", "H 1.408 -1.582 -1.455", "H 1.065 -2.046 -0.015", "H -1.609 -1.441 1.316", "H -1.878 -2.654 2.245", "H 1.663 -0.211 1.358", "H 0.873 1.009 -0.178"], "the products' complex": ["O -0.857 1.258 -2.321", "Si 0.727 1.422 -2.152", "O 1.291 1.476 -0.649", "F 1.501 0.248 -2.920", "O -1.331 -1.509 0.668", "Si -0.725 -2.541 -0.482", "F 1.184 2.725 -2.970", "O -2.335 0.862 -0.183", "O 2.570 -0.617 0.704", "O 0.453 -0.503 2.385", "O -0.272 1.966 1.350", "H -1.461 1.101 -1.533", "H 0.685 1.723 0.136", "H -1.883 -2.992 -1.286", "H 0.252 -1.850 -1.358", "H -0.059 -3.704 0.157", "H -2.119 -0.050 0.139", "H -3.301 0.917 -0.246", "H -1.139 1.748 0.945", "H 3.432 -0.325 1.039", "H 2.247 0.125 0.147", "H 0.584 -0.880 3.268", "H 1.315 -0.601 1.899", "H -0.698 -1.175 1.364", "H -0.060 1.176 1.898"], "saddle 4": ["O -0.347 1.460 -1.421", "Si 0.755 0.520 -2.118", "O 2.202 0.256 -1.390", "F 0.213 -0.711 -3.004", "O 0.091 -1.035 -0.472", "Si -0.582 -2.520 -0.783", "F 1.220 1.490 -3.345", "O -2.435 0.885 0.209", "O 2.817 1.154 1.212", "O 0.760 -0.506 1.981", "O -1.448 0.902 2.805", "H -1.036 1.124 -0.796", "H 2.975 0.567 -1.890", "H -1.847 -2.342 -1.533", "H 0.346 -3.360 -1.578", "H -0.860 -3.186 0.513", "H -2.909 0.064 -0.004", "H -3.081 1.591 0.045", "H -1.893 0.897 1.927", "H 2.627 2.103 1.270", "H 2.626 0.914 0.280", "H 1.490 0.145 1.855", "H 0.003 0.006 2.357", "H 0.352 -0.822 0.487", "H -2.038 0.405 3.392"]}, "run_times": ["search by a learned potential (OrbMol-v2) plus a model of solvation (25 atoms): 621 s on 32 vCPUs (AMD EPYC).", "convergence of saddles, with the descents to their ends, by B3LYP-D4 in C-PCM water, in PySCF, 4 runs (25 atoms): 564 to 704 s each on 8 vCPUs (AMD EPYC).", "relaxation of the lowest candidates by B3LYP-D4 in C-PCM water, in PySCF, 4 runs (25 atoms): 263 to 436 s each on 8 vCPUs (AMD EPYC, Intel Xeon).", "vibrations by B3LYP-D4 in C-PCM water, in PySCF, 8 runs (25 atoms): 642 to 964 s each on 16 vCPUs (AMD EPYC, Intel Xeon).", "search by a learned potential (OrbMol-v2) plus a model of solvation, 2 runs (11 to 14 atoms): 97 to 386 s each on 16 vCPUs (AMD EPYC).", "relaxation of the lowest candidates by B3LYP-D4 in C-PCM water, in PySCF, 5 runs (2 to 14 atoms): 12 to 236 s each on 4 vCPUs (AMD EPYC).", "vibrations by B3LYP-D4 in C-PCM water, in PySCF, 5 runs (2 to 14 atoms): 7 to 245 s each on 4 vCPUs (AMD EPYC).", "search by a learned potential (OrbMol-v2) plus a model of solvation, 3 runs (2 to 7 atoms): 11 to 118 s each on 4 vCPUs (AMD EPYC).", "def2-TZVPD single points in PySCF, in four functionals in SMD water, and in ωB97M-V also in C-PCM and a vacuum, 13 runs (2 to 25 atoms): 11 to 922 s each on 4 vCPUs (AMD EPYC, Intel Xeon)."]}